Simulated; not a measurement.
{"formula": "SrZn2WN4", "space_group": "I-42m", "property": "Pockels effect", "method": {"name": "r²SCAN perturbation theory for χ⁽²⁾, the Raman tensors, the Born charges and the vibrations at Γ, in a clamped cell at 0 K and at low optical frequency", "program": "The DFT code, with our own scripts for combining those by Veithen, Gonze and Ghosez's formula", "known_error": "In our tests on ten bulk crystals with gaps over 1.5 eV in r²SCAN, a main entry was typically 16% from the measured one and 0.6 to 1.3 times it, but three or four times off against films of AlN and GaN, and other entries were rougher."}, "notes": ["r is in Voigt's notation, with x, y and z along a, b and c. Symmetry gives the entries that aren't listed, and all change sign in the inverted crystal.", "Each largest value is over all polarisations of the light and directions of the field. The field's sense, which isn't given, is the one that makes r positive, and its parts' signs follow that.", "A field E changes the refractive index n by −n³rE/2.", "A direction in square brackets is a lattice vector's.", "The values leave out spin–orbit coupling.", "The remaining notes are on the crystal's structure and ground state.", "The gap in r²SCAN is typically 20 to 30% too narrow, by our tests."], "values": {"largest_r_pm_per_V": 4.66, "largest_n3r_pm_per_V": 75.9, "largest_n3r_over_the_permittivity_along_the_field_pm_per_V": 4.37, "of_the_largest_r": {"light_polarised": "along [110]", "field": "along c", "electrons_part_pm_per_V": 2.21, "ions_part_pm_per_V": 2.44, "clamped_permittivity_along_the_field": 18.5, "vibrations_that_give_most": [{"frequency_cm-1": 130, "part_pm_per_V": 0.86, "kinetic_energy": "72% on Sr and 23% on W"}, {"frequency_cm-1": 399, "part_pm_per_V": 0.74, "kinetic_energy": "86% on N and 13% on W"}, {"frequency_cm-1": 171, "part_pm_per_V": 0.51, "kinetic_energy": "71% on Zn and 17% on W"}]}, "of_the_largest_n3r_over_the_permittivity": {"light_polarised": "at θ = 61° from z and φ = 45° from x", "field": "at θ = 51° from z and φ = 45° from x", "refractive_index": 2.548, "r_pm_per_V": 4.03, "electrons_part_pm_per_V": 2.46, "ions_part_pm_per_V": 1.57, "clamped_permittivity_along_the_field": 15.3, "vibrations_that_give_most": [{"frequency_cm-1": 130, "part_pm_per_V": 0.41, "kinetic_energy": "72% on Sr and 23% on W"}, {"frequency_cm-1": 193, "part_pm_per_V": 0.41, "kinetic_energy": "75% on Zn and 18% on W"}]}, "r_pm_per_V": {"r63": 4.66, "r41": 2.74}, "electrons_parts_pm_per_V": {"r63": 2.21, "r41": 2.12}, "ions_parts_pm_per_V": {"r63": 2.44, "r41": 0.61}, "refractive_indices_for_light_polarised": {"across c": 2.536, "along c": 2.587}}, "structure": {"cell": {"a": 5.345, "c": 7.589}, "sites": [["Sr", "2a", 0, 0, 0], ["Zn", "4d", 0, 0.5, 0.25], ["W", "2b", 0, 0, 0.5], ["N", "8i", 0.1998, 0.1998, 0.3548]], "relaxed_in": "r²SCAN", "starting_structure": "a calculated one from the Alexandria database"}, "ground_state": {"method": "r²SCAN", "program": "dft", "energy_above_hull_meV_per_atom": 65, "magnetic_order": "none"}, "notes_on_the_results": {"notes": ["The electrons' response keeps r²SCAN's own gap, which is about 2.4 eV on its k-mesh, though a mesh can miss the band edges. The cell is clamped, as above its acoustic resonances, so the part that a piezoelectric strain adds is left out.", "The product n³r is largest for about the same light and field as r."]}, "run_times": {"this_property": ["r²SCAN DFPT Raman tensors and χ⁽²⁾ with their ground state (8 atoms, 5×5×5 k-mesh, further k-points of its own for the field's response): 63 s on 16 vCPUs (Intel Xeon).", "r²SCAN DFPT Γ-point phonons, permittivity and Born charges with their ground state (8 atoms, 5×5×5 k-mesh, further k-points of its own for the field's response): 29 s on 16 vCPUs (Intel Xeon).", "Together these used 25 vCPU-minutes."]}}